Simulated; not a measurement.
{"formula": "Ba2InAlSe5", "space_group": "Cmc2_1", "property": "surface energy and band edges", "of": {"face": "(0 1 0)", "termination": "Se, with Se at 0.83 Å and Al at 1.16 Å beneath it as cut"}, "method": {"name": "r²SCAN+rVV10 on a slab, with HSE06 for the band edges that are marked so", "program": "dft", "known_error": "In our tests on ten faces, ionisation energies were on average 0.4 eV off in HSE06 and 0.8 in r²SCAN, and up to 1.1 and 1.7 too low (MgO), and seven faces' affinities 0.3 and 0.4 eV off on average, and up to 0.9 and 1.2; the surface energy is untested."}, "notes": ["The band edges are the crystal's own, and leave out the face's states in the gap.", "The cut parts a slightly buckled plane of atoms, and a face that ends in the whole plane can have very different values.", "The cut breaks 11.3 Ba–Se (3.21 to 3.62 Å) bonds per nm², for the two new faces together.", "The slab is bare and stoichiometric. A learned potential (PET-OMat) chose its cut and starting positions, from which r²SCAN+rVV10 relaxed it, with its middle held. A reconstruction may have been missed.", "The remaining notes are on the crystal's structure and ground state.", "The gap in r²SCAN+rVV10 is typically 20 to 30% too narrow, by our tests."], "values": {"surface_energy_J_per_m2": 0.57, "ionisation_energy_eV": 6.03, "electron_affinity_eV": 4.44, "ionisation_energy_hse06_eV": 6.34, "electron_affinity_hse06_eV": 4.29, "gap_at_face_eV": 0.83, "filled_surface_states_above_valence_top_eV": 0.76, "tensile_surface_stress_averaged_over_directions_N_per_m": 0.0, "outer_atoms_move_out_from_slab_middle_A": {"Se": 0.0}}, "structure": {"cell": {"a": 4.104, "b": 19.364, "c": 12.904}, "sites": [["Ba", "4a", 0, 0.1153, 0], ["Ba", "4a", 0, 0.1228, 0.3786], ["In", "4a", 0, 0.2214, 0.659], ["Al", "4a", 0, 0.436, 0.2401], ["Se", "4a", 0, 0.0472, 0.638], ["Se", "4a", 0, 0.2855, 0.0193], ["Se", "4a", 0, 0.3163, 0.2999], ["Se", "4a", 0, 0.3543, 0.6879], ["Se", "4a", 0, 0.4957, 0.3986]], "relaxed_in": "r²SCAN+rVV10", "starting_structure": "a calculated one from the Alexandria database", "slab": {"atoms": 54, "thickness_A": 29.0, "surface_cell": {"a": 4.1, "b": 12.9, "gamma": 90.0}}}, "ground_state": {"method": "r²SCAN+rVV10", "program": "dft", "energy_above_hull_meV_per_atom": 35, "magnetic_order": "none"}, "notes_on_the_results": {"notes": ["Another cut of this face gives 0.57 J/m²."]}, "run_times": {"this_property": ["The learned potential PET-OMat, first guess at the structure, which DFT may not use (18 atoms): 11 s on 4 vCPUs (AMD EPYC).", "The learned potential PET-OMat, screening and relaxations of candidate slabs, 5 runs (at most 128 atoms): from 46 s (1 face) to 5.0 min (14 faces) on 16 vCPUs, summing to 11 min.", "r²SCAN+rVV10 relaxation in a fixed cell, 8 runs (cell with vacuum): from 46 s (36 atoms, 8 k-points, 7 steps) to 4.0 min (108 atoms, 2 k-points, 7 steps) on 16 vCPUs, summing to 16 min.", "r²SCAN+rVV10 single point, 17 runs: from 16 s (36 atoms, 8 k-points, cell with vacuum) to 6.3 min (36 atoms, 84 k-points, cell with vacuum) on 16 vCPUs, summing to 22 min.", "r²SCAN+rVV10 single point, 5 runs: from 21 s (18 atoms, 28 k-points) to 44 s (18 atoms, 48 k-points) on 4 vCPUs (Intel Xeon), summing to 2.8 min.", "r²SCAN+rVV10 single point with band energies, 4 runs (cell with vacuum): from 2.1 min (54 atoms, 21 k-points, bands at 21 k-points) to 20 min (162 atoms, 4 k-points, bands at 9 k-points) on 16 vCPUs, summing to 29 min.", "r²SCAN+rVV10 single point with band energies, 2 runs (18 atoms, 20 k-points, bands at 1 k-point): 23 s each on 4 vCPUs (Intel Xeon).", "HSE06 single point with band energies (18 atoms, 20 k-points, bands at 2 k-points): 43 s on 16 vCPUs (AMD EPYC).", "HSE06 single point, 4 runs (cell with vacuum): from 1.9 min (36 atoms, 3 k-points) to 2.2 min (54 atoms, 2 k-points) on 16 vCPUs, summing to 8.3 min.", "Together these used 23 vCPU-hours.", "These runs were for 6 cuts of its faces together."]}}